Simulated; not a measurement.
{"formula": "LiLa2FeO6", "space_group": "R-3", "property": "relaxed structure and formation energy", "method": {"name": "r²SCAN+U (U = 2.5 eV on Fe)", "program": "dft", "known_error": "On oxides and halides with a U in our tests, it missed measured formation enthalpies by 0.03 eV per atom and volumes by 1% on average. Its competing phases and elements may have used any of our builds. Put on one zero, their energies agreed within 0.13 meV per atom in nine of ten, but about one magnetic run in fifty ended in another state."}, "notes": ["A learned potential took the relaxation's first steps, and DFT finished it. No distortion of lower symmetry was looked for, except any that an order of spins or orbitals brings, so the crystal may be unstable against one.", "The hull is built from a list of measured and predicted phases of these elements, in the same method. Most of those were relaxed by a learned potential and then loosely by DFT, which in a few left the potential's cell as it was.", "The energies of the metals with a U, and of O₂, F₂ and Cl₂, each have a shift that is fitted to measured formation enthalpies.", "The formation energy is relative to bcc Li, double hcp La, Fe's fitted energy and O₂'s fitted energy.", "Our list of phases has no other structure of this formula, so none was compared.", "Its gap is called direct or indirect in the zone of the magnetic cell, which is twice as large as the crystal's primitive cell and folds its bands.", "In our tests on oxides, the gap in r²SCAN with a U missed measured ones by 0.5 eV on average, and was about as often too wide as too narrow.", "r²SCAN+U can choose the wrong magnetic order, or give one to a crystal that really has none."], "values": {"formation_energy_eV_per_atom": -2.757, "energy_above_hull_meV_per_atom": 0, "band_gap_eV": 1.73, "gap_is_direct": false, "least_direct_gap_eV": 1.88, "density_g_per_cm3": 6.43, "volume_Å3_per_atom": 11.28, "magnetic_order": "antiferromagnetic", "kind_of_order_is_decided_in_this_method": true, "net_moment_μB_per_formula_unit": 0.0, "dimensions_of_bonding": 3, "is_polar": false, "nearest_neighbours_Å": {"Fe–O": 1.85, "Li–O": 2.02, "La–O": 2.46}, "neighbours": {"Li": "6 O at 2.02 Å [LiO₆ octahedron]", "La": "12 O at 2.46 to 3.00 Å [distorted LaO₁₂ cuboctahedron]", "Fe": "6 O at 1.85 Å [FeO₆ octahedron]", "O": "1 Fe at 1.85 Å, 1 Li at 2.02 Å and 4 La at 2.46 to 3.00 Å"}, "shortest_distances_of_other_pairs_Å": {"Li–La": 3.27, "La–Fe": 3.28, "La–La": 3.83, "Li–Fe": 3.84}, "lowest_mixture_of_other_formulas": [{"formula": "La2O2(O2)", "space_group": "C2/m", "share_of_atoms": 0.4, "formation_energy_eV_per_atom": -3.24, "structure_is_by_analogy": true}, {"formula": "LaFeO3", "space_group": "Pnma", "share_of_atoms": 0.333, "formation_energy_eV_per_atom": -2.848, "structure_is_from": "the Materials Project"}, {"formula": "Li3FeO4", "space_group": "P2/c", "share_of_atoms": 0.267, "formation_energy_eV_per_atom": -1.812, "structure_is_by_analogy": true}], "energy_above_that_mixture_meV_per_atom": -28}, "structure": {"cell": {"a": 5.459, "c": 13.111}, "sites": [["Li", "3a", 0, 0, 0], ["La", "6c", 0, 0, 0.2497], ["Fe", "3b", 0, 0, 0.5], ["O", "18f", 0.0176, 0.4599, 0.2472]], "relaxed_in": "r²SCAN+U (U = 2.5 eV on Fe)", "before_relaxation": {"source": "a calculated one from the Materials Project", "space_group": "R-3", "cell": {"a": 5.448, "c": 13.053}, "sites": [["Li", "3a", 0, 0, 0], ["La", "6c", 0, 0, 0.2497], ["Fe", "3b", 0, 0, 0.5], ["O", "18f", 0.0187, 0.4599, 0.2475]]}}, "notes_on_the_results": {"notes": ["Through its 6 O, Li shares faces with 8 La, and corners with 6 Fe. Through its 12 O, La shares faces with 4 Li, 6 La and 4 Fe, and corners with 12 La. Through its 6 O, Fe shares faces with 8 La, and corners with 6 Li.", "The relaxed crystal is itself among the listed phases, one from the Materials Project, and the Materials Project or the COD lists a sample in its space group.", "Occupations of the d shells' natural orbitals, out of 1 for each spin, with U = 2.5 eV on Fe: Fe, majority 1.00 × 2, 0.99, 0.68 × 2 and minority 0.45 × 2, 0.21 × 3."]}, "run_times": {"relaxation_and_ground_state": ["r²SCAN+U single point, 8 runs (spin-polarised): from 7 s (10 atoms, 98 k-points, light settings) to 18 s (10 atoms, 7×7×7 k-mesh) on 4 vCPUs (AMD EPYC), summing to 79 s.", "r²SCAN+U single point, 7 runs (spin-polarised): from 8 s (20 atoms, 64 k-points, light settings) to 20 s (20 atoms, 200 k-points) on 16 vCPUs (AMD EPYC), summing to 83 s.", "r²SCAN+U relaxation (10 atoms, 98 k-points, spin-polarised, 6 steps): 15 s on 16 vCPUs (Intel Xeon).", "r²SCAN+U single point (10 atoms, 98 k-points, light settings): 5 s on 4 vCPUs (AMD EPYC).", "r²SCAN+U single point with band energies, 3 runs (20 atoms, 200 k-points, spin-polarised): from 24 s (bands at 30 k-points) to 61 s (bands at 154 k-points) on 16 vCPUs (AMD EPYC), summing to 1.9 min.", "Together these used 62 vCPU-minutes."]}}